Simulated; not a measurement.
{"formula": "Au2O3", "space_group": "Fdd2", "property": "surface energy and band edges", "of": {"face": "(1 1 1)", "terminations": ["O, with Au at 0.80 Å beneath it as cut", "O, with Au at 0.43 Å beneath it as cut"]}, "method": {"name": "r²SCAN on a slab, with HSE06 for the band edges that are marked so", "program": "dft", "known_error": "In our tests on ten faces, ionisation energies were on average 0.4 eV off in HSE06 and 0.8 in r²SCAN, and up to 1.1 and 1.7 too low (MgO), and seven faces' affinities 0.3 and 0.4 eV off on average, and up to 0.9 and 1.2; the surface energy is untested."}, "notes": ["The band edges are the crystal's own, and leave out the face's states in the gap, which either side may hold.", "The cut breaks 5.3 Au–O (2.01 to 2.07 Å) bonds per nm², besides 10.6 Au–O (2.90 to 2.92 Å) contacts, for the two new faces together.", "The slab's two sides differ, so its energy and stress are their means, and any pair of numbers is in the order of the terminations.", "The slab is bare and stoichiometric. A learned potential (PET-OMat) chose its cut and starting positions, from which r²SCAN relaxed it, with its middle held. A reconstruction may have been missed.", "The values leave out spin–orbit coupling.", "The remaining notes are on the crystal's structure and ground state.", "In our tests on compounds of Rh, Ir, Pd, Pt or Au with oxygen or a halogen, the gap in r²SCAN was typically 30 to 50% narrower than HSE06's, which may itself be too wide."], "caution": "Some of these results are doubtful; see the notes after them.", "structure": {"cell": {"a": 10.539, "b": 12.871, "c": 3.907}, "sites": [["Au", "16b", 0.1168, 0.2045, 0], ["O", "8a", 0, 0, 0.0648], ["O", "16b", 0.0188, 0.3321, 0.1348]], "relaxed_in": "r²SCAN", "starting_structure": "a measured one from the Crystallography Open Database", "slab": {"atoms": 50, "thickness_A": 17.6, "surface_cell": {"a": 5.62, "b": 6.73, "gamma": 84.2}}}, "values": {"mean_surface_energy_J_per_m2": 0.89, "ionisation_energy_eV": [7.09, 6.56], "electron_affinity_eV": [5.79, 5.26], "ionisation_energy_hse06_eV": [7.86, 7.32], "electron_affinity_hse06_eV": [5.35, 4.8], "filled_surface_states_above_valence_top_eV": 0.33, "empty_surface_states_below_conduction_bottom_eV": 0.83, "mean_tensile_surface_stress_averaged_over_directions_N_per_m": -0.2, "outer_atoms_move_out_from_slab_middle_A": [{"O": -0.03}, {"O": -0.15}]}, "ground_state": {"method": "r²SCAN", "program": "dft", "energy_above_hull_meV_per_atom": 0, "magnetic_order": "none"}, "notes_on_the_results": {"notes": ["The slab has a gap of at most 0.2 eV, because its faces have states of their own or charge passes between them. Moments or a larger reconstruction could widen the gap and lower the energy."]}, "run_times": {"this_property": ["The learned potential PET-OMat, first guess at the structure, which DFT may not use (10 atoms): 11 s on 4 vCPUs (AMD EPYC).", "The learned potential PET-OMat, screening and relaxations of candidate slabs, 3 runs (at most 128 atoms): from 42 s (1 face) to 7.6 min (13 faces) on 16 vCPUs, summing to 11 min.", "r²SCAN single point, 13 runs: from 22 s (50 atoms, 12 k-points, cell with vacuum) to 5.8 min (90 atoms, 50 k-points, cell with vacuum) on 16 vCPUs (AMD EPYC), summing to 22 min.", "r²SCAN single point, 6 runs: from 11 s (10 atoms, 84 k-points) to 36 s (20 atoms, 40 k-points, cell with vacuum) on 4 vCPUs (AMD EPYC), summing to 2.4 min.", "r²SCAN relaxation in a fixed cell (30 atoms, 9 k-points, cell with vacuum, 7 steps): 19 s on 16 vCPUs (AMD EPYC).", "r²SCAN single point, 3 runs: from 23 s (10 atoms, 285 k-points) to 2.0 min (30 atoms, 25 k-points, cell with vacuum) on 4 vCPUs (Intel Xeon), summing to 3.2 min.", "r²SCAN relaxation in a fixed cell, 8 runs (cell with vacuum): from 12 s (20 atoms, 15 k-points, 5 steps) to 7.1 min (90 atoms, 21 k-points, 10 steps) on 16 vCPUs (AMD EPYC), summing to 14 min.", "r²SCAN single point with band energies, 3 runs (cell with vacuum): from 44 s (30 atoms, 40 k-points, bands at 46 k-points) to 2.6 min (90 atoms, 15 k-points, bands at 18 k-points) on 16 vCPUs (AMD EPYC), summing to 4.6 min.", "r²SCAN single point with band energies, 2 runs (10 atoms, bands at 1 k-point): 7 s (81 k-points) and 9 s (162 k-points) on 4 vCPUs (AMD EPYC).", "HSE06 single point with band energies (10 atoms, 162 k-points, bands at 3 k-points): 34 s on 16 vCPUs (AMD EPYC).", "HSE06 single point, 4 runs (cell with vacuum): from 49 s (20 atoms, 15 k-points) to 7.5 min (60 atoms, 8 k-points) on 16 vCPUs (AMD EPYC), summing to 13 min.", "Together these used 18 vCPU-hours.", "These runs were for 4 cuts of its faces together."]}}